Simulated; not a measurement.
{"formula": "TlMoO2F3", "space_group": "Imma", "property": "band gap", "method": {"name": "HSE06, without phonons or spin–orbit coupling, but for the values that name the coupling", "program": "dft"}, "notes": ["HSE06's band edges were sought on its k-mesh, at points where the ground state's bands lie at or near their edges, and where its own levels pointed to a narrower gap. So a place that symmetry doesn't fix is usually taken from those bands, and is only rough.", "The change that spin–orbit coupling makes to the gap is from HSE06 made self-consistent with it.", "In our tests on five halides of Tl or Pb, HSE06's gap with the coupling was 0.4 to 1.0 eV narrower than the measured one.", "Coordinates of k are in the reciprocal axes of the conventional cell."], "values": {"band_gap_eV": 4.34, "gap_type": "indirect", "valence_top_at": "near k = (0.38, 0, 0)", "conduction_bottom_at": "Γ", "least_direct_gap_eV": 4.49, "least_direct_gap_at": "near k = (0.46, 0, 0.07)", "band_gap_with_spin_orbit_eV": 4.31, "least_direct_gap_with_spin_orbit_eV": 4.45}, "structure": {"cell": {"a": 5.433, "b": 6.292, "c": 13.089}, "sites": [["Tl", "4e", 0, 0.25, 0.6342], ["Mo", "4e", 0, 0.25, 0.1238], ["O", "8i", 0.2557, 0.25, 0.4572], ["F", "4c", 0.25, 0.25, 0.25], ["F", "8h", 0, 0.0444, 0.8425]], "relaxed_in": "r²SCAN+rVV10", "starting_structure": "a calculated one from the Open Quantum Materials Database"}, "ground_state": {"method": "r²SCAN+rVV10", "program": "dft", "energy_above_hull_meV_per_atom": 0, "band_gap_eV": 3.49, "band_gap_with_spin_orbit_eV": 3.45, "magnetic_order": "none"}, "notes_on_the_results": {"on_the_method": {"known_error": "In our tests on 35 oxides of early transition metals to which it gave over 4 eV, HSE06's gap was always wider than the measured one, mostly an edge of absorption, by 1.0 eV on average."}}, "run_times": {"this_property": ["HSE06 single point with band energies, 2 runs (14 atoms): 9 s (16 k-points, bands at 2 k-points) and 14 s (32 k-points, bands at 6 k-points) on 16 vCPUs (AMD EPYC).", "HSE06+SOC single point with band energies (14 atoms, 16 k-points, bands at 2 k-points): 50 s on 16 vCPUs (AMD EPYC).", "Together these used 19 vCPU-minutes."]}}